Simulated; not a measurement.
{"formula": "AcPtPuO6", "space_group": "P-31c", "property": "effective masses", "method": {"name": "r²SCAN without spin–orbit coupling or phonons, as the bare bands' conductivity masses, averaged over each edge's carriers at 300 K", "program": "The DFT code and BoltzTraP2 26.3.1"}, "notes": ["A carrier's mass is the harmonic mean over directions.", "The distance to the next band is the least at one k-point, among the states within 0.1 eV of the edge.", "A density-of-states mass is that of one band with both spins which would hold as many carriers.", "The moments are held in their order, which a real crystal may have lost at 300 K. Another order, even of nearly the same energy, can halve or double a heavy mass.", "In reality an actinide's 5f bands are much changed by spin–orbit coupling and by correlation, which are left out, so the figures for any edge that is made of them are only a rough guide.", "Coordinates of k are in the reciprocal axes of the conventional cell.", "The remaining notes are on the crystal's structure and ground state.", "A partly filled 5f shell has several states in r²SCAN, and a calculation can end in one that is up to 0.1 eV per atom above the lowest, with another gap and another ranking of the magnetic orders.", "r²SCAN puts the filled 5f levels of plutonium too high and the empty ones too low, so the real gap may be much wider than r²SCAN's, as it was by 1.5 to 2 eV in our tests of three dioxides.", "r²SCAN can choose the wrong magnetic order, or give one to a crystal that really has none."], "caution": "Some of these results are doubtful; see the notes after them.", "values": {"electron_mass_mₑ": 28, "electron_masses_by_direction_mₑ": {"in the ab plane": 23, "along c": 48}, "electron_density_of_states_mass_mₑ": 19, "effective_density_of_conduction_states_at_300_K_per_cm3": 2.1e+21, "conduction_bottom_at": "near k = (0.3, 0.3, 0.27)", "distance_to_the_next_conduction_band_of_its_spin_eV": 0.0, "distance_to_the_conduction_bottom_of_the_other_spin_eV": 0.94, "hole_mass_mₑ": 12, "hole_masses_by_direction_mₑ": {"in the ab plane": 10, "along c": 15}, "hole_density_of_states_mass_mₑ": 9.8, "effective_density_of_valence_states_at_300_K_per_cm3": 7.7e+20, "valence_top_at": "Γ", "distance_to_the_next_valence_band_of_its_spin_eV": 0.0, "distance_to_the_valence_top_of_the_other_spin_eV": 0.24}, "structure": {"cell": {"a": 5.387, "c": 11.082}, "sites": [["Pt", "2c", "1/3", "2/3", 0.25], ["Ac", "2b", 0, 0, 0], ["Pu", "2d", "2/3", "1/3", 0.25], ["O", "12i", 0.0178, 0.3683, 0.1451]], "relaxed_in": "r²SCAN", "starting_structure": "a calculated one from the Alexandria database"}, "ground_state": {"method": "r²SCAN", "program": "dft", "energy_above_hull_meV_per_atom": 84, "magnetic_order": "ferromagnetic", "kind_of_order_is_decided_in_this_method": false}, "notes_on_the_results": {"notes": ["Two bands of one spin meet at the valence top, to within 5 meV.", "HSE06 puts the conduction bottom at Γ, so the electrons' masses may differ from these.", "The gap of these bands, 0.98 eV, is well under HSE06's, 2.65, so their edges may be other states than the real ones, or have other shapes.", "The remaining notes are on the crystal's structure and ground state.", "The ground state's moments on plutonium are the spins alone, without the orbital moments that spin–orbit coupling brings. The real moments on plutonium, and their order, may be quite different, or they may vanish.", "The magnetic order is undecided, since the lowest states are too close to rank with confidence.", "The magnetic order is in doubt, since the runs that ranked the orders may have filled the orbitals differently."], "on_the_method": {"known_error": "We have no test on magnets or on bands as narrow as its electrons' and holes', whose masses depend strongly on the functional, and whose real carriers often hop as small polarons."}}, "run_times": {"this_property": ["r²SCAN single point with band energies, 6 runs (18 atoms, 196 k-points, spin-polarised): from 29 s (bands at 12 k-points) to 2.3 min (bands at 320 k-points) on 16 vCPUs (Intel Xeon), summing to 6.7 min.", "BoltzTraP2, band interpolation and Boltzmann transport (18 atoms, 14 bands, 148 irreducible k-points): 8 s on 4 vCPUs (AMD EPYC).", "Together these used 1.8 vCPU-hours."]}}